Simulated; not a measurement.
{"series": "the passivants of one N vacancy (at N134, a vacancy of N) in a stack of Si₂N₂O on Si(001), by the passivant", "what_changes": "the passivant", "about": "These values are gathered from the members' own records, and the series may have further members that aren't given here. A pair of members is compared in the methods that have both. The methods disagree on it if two put it in opposite orders, each by more than any stated margin, and it's otherwise too close to tell if one is within that margin. Signs are counted likewise. A percentage is null where the mean size is within the margin. Agreement between methods doesn't show that they're right.", "quantities": [{"quantity": "the binding energy against the free atoms or radicals, in eV, with the Fermi level at mid-gap in Si", "methods_and_checks": ["Plane-wave PAW DFT, with waves that fade out about a cutoff of 510 eV and end at 561, the one k-point (¼, ¼, ¼) and 0.01 eV of Gaussian smearing. The meta-GGA r²SCAN and the screened hybrid HSE06 each relaxed all the atoms, at a fixed lattice. The learned potential PET-MAD proposed the forms. Each defect is in its lowest held charge, and a group such as OH is whole unless a note says otherwise. A layer's band edges are calculated apart, in the same functional on a k-mesh, and lined up by the potential at its inner atoms. They are the bulk material's, and lack a thin layer's confinement, though a monolayer's are those of the lone sheet. A crystal's have r²SCAN's shift from spin–orbit coupling, which nothing else has, and a glass's lie in the tails of its bands. Against 10 measured activation energies of H₂'s reaction with dangling bonds and of the H's loss, with zero-point terms, HSE06 was 0.35 eV off on average (16% of their size). That missed our marks, but beat predicting no change between like cases. The others' mean misses were: HISS 0.36 eV (17%), r²SCAN 0.39 eV (18%). At the Si and Ge of a channel, its barriers counted from H₂ in the gas were on average 0.33 eV too low (21%), and its energies to free an H atom 0.48 eV too high (18%). Some of the measured barriers count from H₂ dissolved in the oxide, which could move that first error by 0.1 eV (6%) either way. Those are all in Si, SiGe, SiC or SiO₂, and no other material's, passivant's or step's energy was checked. r²SCAN's anharmonic X–H stretches were on average 2.6% from 12 measured ones, some of them on free surfaces. That failed our check, as it did no better between like cases than predicting no change. Against 10 measured levels of dangling bonds at Si and SiC under SiO₂, HSE06 was 0.58 eV off on average (28% of the gap). That failed our check, as it did no better between like cases than predicting no change. On Si its +1/0 levels were on average 0.31 eV too low (28%), and its 0/−1 levels 0.13 eV too high (12%). Against 46 measured levels of main-group defects in bulk crystals, placed in the middle of such stacks' channels, HSE06 gave a value for 43, and was 0.13 eV off on average (7% of the gap). That missed our marks, but beat predicting no change between like cases. Against 24 measured levels of transition metals placed likewise, HSE06 was 0.18 eV off on average (13% of the gap). That passed our check. Against 9 measured levels in insulators, which are less surely assigned, HSE06 gave a value for 7, and was 0.54 eV off on average (8% of the insulator's calculated gap), mostly too low. That missed our marks, but beat predicting no change between like cases. Against 36 measured valence offsets at insulators, HSE06 was 0.73 eV off on average (36% of their size), mostly too low. That missed our marks, but beat predicting no change between like cases. HSE06's isotropic hyperfine couplings were a median of 22% from 9 measured ones. That missed our marks, but beat predicting no change between like cases."], "members": [{"member": "2 F", "note": "At mid-gap HSE06 has the charge +1 when bare, and +1 with the passivant. Bare: In HSE06's charge +1 a neighbouring O has moved into the vacant site and left its own, which makes another defect. So a level between such a charge and another joins two different defects. ", "HSE06": 10.47, "HISS": 10.85, "r²SCAN": 10.76}, {"member": "2 H", "note": "At mid-gap HSE06 has the charge +1 when bare, and +1 with the passivant. In HSE06's charge +3 the passivant has left the vacancy's neighbours, and bonds only to N158 and N128. The stack's own O235 lies within 1.2 Å of the vacant site, so that charge's energies and levels aren't those of an open vacancy. In HSE06's charge +2 the passivant has left the vacancy's neighbours, and bonds only to N158 and N128. The stack's own O235 lies within 1.2 Å of the vacant site, so that charge's energies and levels aren't those of an open vacancy. In HSE06's charge +1 the passivant has left the vacancy's neighbours, and bonds only to N157 and N138. That charge's energies and levels are those of the open vacancy with the passivant beside it. Bare: In HSE06's charge +1 a neighbouring O has moved into the vacant site and left its own, which makes another defect. So a level between such a charge and another joins two different defects. With the passivant: In HSE06's charge +3 and +2 a neighbouring O has moved into the vacant site and left its own, which makes another defect. So a level between such a charge and another joins two different defects.", "HSE06": 5.16, "HISS": 5.2, "r²SCAN": 5.12}, {"member": "Cl", "note": "At mid-gap HSE06 has the charge +1 when bare, and +1 with the passivant. Bare: In HSE06's charge +1 a neighbouring O has moved into the vacant site and left its own, which makes another defect. So a level between such a charge and another joins two different defects. With the passivant: In charge +1 the atoms ended in different forms in HSE06 and r²SCAN, so part of their difference is one of structure.", "HSE06": 1.98, "HISS": 2.07, "r²SCAN": 2.09}, {"member": "F", "note": "At mid-gap HSE06 has the charge +1 when bare, and 0 with the passivant. Bare: In HSE06's charge +1 a neighbouring O has moved into the vacant site and left its own, which makes another defect. So a level between such a charge and another joins two different defects.", "HSE06": 5.01, "HISS": 5.18, "r²SCAN": 5.21}, {"member": "H", "note": "At mid-gap HSE06 has the charge +1 when bare, and 0 with the passivant. In HSE06's charge +2 the passivant has left the vacancy's neighbours, and bonds only to N158. The stack's own O235 lies within 1.2 Å of the vacant site, so that charge's energies and levels aren't those of an open vacancy. In HSE06's charge 0 the passivated vacancy has moved or spread, by the test that the bare one has. Such a charge's energies and levels include that rearrangement. Bare: In HSE06's charge +1 a neighbouring O has moved into the vacant site and left its own, which makes another defect. So a level between such a charge and another joins two different defects. With the passivant: In HSE06 these atoms have left their sites in the clean stack, by up to 2.5 Å: in charge +2, O235; in charge 0, H245. The energies and levels of such a charge include that rearrangement.", "HSE06": 3.0, "HISS": 3.03, "r²SCAN": 3.19}, {"member": "O", "note": "At mid-gap HSE06 has the charge +1 when bare, and +1 with the passivant. Bare: In HSE06's charge +1 a neighbouring O has moved into the vacant site and left its own, which makes another defect. So a level between such a charge and another joins two different defects. With the passivant: In HSE06 these atoms have left their sites in the clean stack, by up to 1.6 Å: in charge −1, Si112 and N128. The energies and levels of such a charge include that rearrangement.", "HSE06": 7.8, "HISS": 8.01, "r²SCAN": 8.04}], "agreement": {"margin": 0.05, "all methods": {"on_each_member's_sign": {"agree": 6, "disagree": 0}, "on_each_pair's_order": {"agree": 14, "disagree": 1}}, "HISS against HSE06": {"on_each_member's_sign": {"agree": 6, "disagree": 0}, "on_each_pair's_order": {"agree": 14, "disagree": 0, "too_close_to_tell": 1}, "mean_difference": 0.153, "mean_absolute_difference_as_percent_of_the_mean_size": 2.8, "mean_absolute_difference_in_changes_between_members_as_percent_of_their_mean_size": 4.1}, "r²SCAN against HSE06": {"on_each_member's_sign": {"agree": 6, "disagree": 0}, "on_each_pair's_order": {"agree": 14, "disagree": 1}, "mean_difference": 0.165, "mean_absolute_difference_as_percent_of_the_mean_size": 3.2, "mean_absolute_difference_in_changes_between_members_as_percent_of_their_mean_size": 3.6}}}, {"quantity": "the energy that passivation takes up, in eV, with atoms exchanged with their elements and the Fermi level at mid-gap in Si", "methods_and_checks": ["Plane-wave PAW DFT, with waves that fade out about a cutoff of 510 eV and end at 561, the one k-point (¼, ¼, ¼) and 0.01 eV of Gaussian smearing. The meta-GGA r²SCAN and the screened hybrid HSE06 each relaxed all the atoms, at a fixed lattice. The learned potential PET-MAD proposed the forms. Each defect is in its lowest held charge, and a group such as OH is whole unless a note says otherwise. A layer's band edges are calculated apart, in the same functional on a k-mesh, and lined up by the potential at its inner atoms. They are the bulk material's, and lack a thin layer's confinement, though a monolayer's are those of the lone sheet. A crystal's have r²SCAN's shift from spin–orbit coupling, which nothing else has, and a glass's lie in the tails of its bands. Against 10 measured activation energies of H₂'s reaction with dangling bonds and of the H's loss, with zero-point terms, HSE06 was 0.35 eV off on average (16% of their size). That missed our marks, but beat predicting no change between like cases. The others' mean misses were: HISS 0.36 eV (17%), r²SCAN 0.39 eV (18%). At the Si and Ge of a channel, its barriers counted from H₂ in the gas were on average 0.33 eV too low (21%), and its energies to free an H atom 0.48 eV too high (18%). Some of the measured barriers count from H₂ dissolved in the oxide, which could move that first error by 0.1 eV (6%) either way. Those are all in Si, SiGe, SiC or SiO₂, and no other material's, passivant's or step's energy was checked. r²SCAN's anharmonic X–H stretches were on average 2.6% from 12 measured ones, some of them on free surfaces. That failed our check, as it did no better between like cases than predicting no change. Against 10 measured levels of dangling bonds at Si and SiC under SiO₂, HSE06 was 0.58 eV off on average (28% of the gap). That failed our check, as it did no better between like cases than predicting no change. On Si its +1/0 levels were on average 0.31 eV too low (28%), and its 0/−1 levels 0.13 eV too high (12%). Against 46 measured levels of main-group defects in bulk crystals, placed in the middle of such stacks' channels, HSE06 gave a value for 43, and was 0.13 eV off on average (7% of the gap). That missed our marks, but beat predicting no change between like cases. Against 24 measured levels of transition metals placed likewise, HSE06 was 0.18 eV off on average (13% of the gap). That passed our check. Against 9 measured levels in insulators, which are less surely assigned, HSE06 gave a value for 7, and was 0.54 eV off on average (8% of the insulator's calculated gap), mostly too low. That missed our marks, but beat predicting no change between like cases. Against 36 measured valence offsets at insulators, HSE06 was 0.73 eV off on average (36% of their size), mostly too low. That missed our marks, but beat predicting no change between like cases. HSE06's isotropic hyperfine couplings were a median of 22% from 9 measured ones. That missed our marks, but beat predicting no change between like cases."], "members": [{"member": "2 F", "note": "At mid-gap HSE06 has the charge +1 when bare, and +1 with the passivant. Bare: In HSE06's charge +1 a neighbouring O has moved into the vacant site and left its own, which makes another defect. So a level between such a charge and another joins two different defects. ", "HSE06": -8.91, "HISS": -9.56, "r²SCAN": -9.05}, {"member": "2 H", "note": "At mid-gap HSE06 has the charge +1 when bare, and +1 with the passivant. In HSE06's charge +3 the passivant has left the vacancy's neighbours, and bonds only to N158 and N128. The stack's own O235 lies within 1.2 Å of the vacant site, so that charge's energies and levels aren't those of an open vacancy. In HSE06's charge +2 the passivant has left the vacancy's neighbours, and bonds only to N158 and N128. The stack's own O235 lies within 1.2 Å of the vacant site, so that charge's energies and levels aren't those of an open vacancy. In HSE06's charge +1 the passivant has left the vacancy's neighbours, and bonds only to N157 and N138. That charge's energies and levels are those of the open vacancy with the passivant beside it. Bare: In HSE06's charge +1 a neighbouring O has moved into the vacant site and left its own, which makes another defect. So a level between such a charge and another joins two different defects. With the passivant: In HSE06's charge +3 and +2 a neighbouring O has moved into the vacant site and left its own, which makes another defect. So a level between such a charge and another joins two different defects.", "HSE06": -0.63, "HISS": -0.68}, {"member": "Cl", "note": "At mid-gap HSE06 has the charge +1 when bare, and +1 with the passivant. Bare: In HSE06's charge +1 a neighbouring O has moved into the vacant site and left its own, which makes another defect. So a level between such a charge and another joins two different defects. With the passivant: In charge +1 the atoms ended in different forms in HSE06 and r²SCAN, so part of their difference is one of structure.", "HSE06": -0.67, "HISS": -0.87, "r²SCAN": -0.79}, {"member": "F", "note": "At mid-gap HSE06 has the charge +1 when bare, and 0 with the passivant. Bare: In HSE06's charge +1 a neighbouring O has moved into the vacant site and left its own, which makes another defect. So a level between such a charge and another joins two different defects.", "HSE06": -4.24, "HISS": -4.54, "r²SCAN": -4.35}, {"member": "H", "note": "At mid-gap HSE06 has the charge +1 when bare, and 0 with the passivant. In HSE06's charge +2 the passivant has left the vacancy's neighbours, and bonds only to N158. The stack's own O235 lies within 1.2 Å of the vacant site, so that charge's energies and levels aren't those of an open vacancy. In HSE06's charge 0 the passivated vacancy has moved or spread, by the test that the bare one has. Such a charge's energies and levels include that rearrangement. Bare: In HSE06's charge +1 a neighbouring O has moved into the vacant site and left its own, which makes another defect. So a level between such a charge and another joins two different defects. With the passivant: In HSE06 these atoms have left their sites in the clean stack, by up to 2.5 Å: in charge +2, O235; in charge 0, H245. The energies and levels of such a charge include that rearrangement.", "HSE06": -0.74, "HISS": -0.76, "r²SCAN": -0.86}, {"member": "O", "note": "At mid-gap HSE06 has the charge +1 when bare, and +1 with the passivant. Bare: In HSE06's charge +1 a neighbouring O has moved into the vacant site and left its own, which makes another defect. So a level between such a charge and another joins two different defects. With the passivant: In HSE06 these atoms have left their sites in the clean stack, by up to 1.6 Å: in charge −1, Si112 and N128. The energies and levels of such a charge include that rearrangement.", "HSE06": -5.08, "HISS": -5.48, "r²SCAN": -5.21}]}, {"quantity": "the level +3/+2 with the passivant, in eV over the valence edge of Si", "methods_and_checks": ["Plane-wave PAW DFT, with waves that fade out about a cutoff of 510 eV and end at 561, the one k-point (¼, ¼, ¼) and 0.01 eV of Gaussian smearing. The meta-GGA r²SCAN and the screened hybrid HSE06 each relaxed all the atoms, at a fixed lattice. The learned potential PET-MAD proposed the forms. Each defect is in its lowest held charge, and a group such as OH is whole unless a note says otherwise. A layer's band edges are calculated apart, in the same functional on a k-mesh, and lined up by the potential at its inner atoms. They are the bulk material's, and lack a thin layer's confinement, though a monolayer's are those of the lone sheet. A crystal's have r²SCAN's shift from spin–orbit coupling, which nothing else has, and a glass's lie in the tails of its bands. Against 10 measured activation energies of H₂'s reaction with dangling bonds and of the H's loss, with zero-point terms, HSE06 was 0.35 eV off on average (16% of their size). That missed our marks, but beat predicting no change between like cases. The others' mean misses were: HISS 0.36 eV (17%), r²SCAN 0.39 eV (18%). At the Si and Ge of a channel, its barriers counted from H₂ in the gas were on average 0.33 eV too low (21%), and its energies to free an H atom 0.48 eV too high (18%). Some of the measured barriers count from H₂ dissolved in the oxide, which could move that first error by 0.1 eV (6%) either way. Those are all in Si, SiGe, SiC or SiO₂, and no other material's, passivant's or step's energy was checked. r²SCAN's anharmonic X–H stretches were on average 2.6% from 12 measured ones, some of them on free surfaces. That failed our check, as it did no better between like cases than predicting no change. Against 10 measured levels of dangling bonds at Si and SiC under SiO₂, HSE06 was 0.58 eV off on average (28% of the gap). That failed our check, as it did no better between like cases than predicting no change. On Si its +1/0 levels were on average 0.31 eV too low (28%), and its 0/−1 levels 0.13 eV too high (12%). Against 46 measured levels of main-group defects in bulk crystals, placed in the middle of such stacks' channels, HSE06 gave a value for 43, and was 0.13 eV off on average (7% of the gap). That missed our marks, but beat predicting no change between like cases. Against 24 measured levels of transition metals placed likewise, HSE06 was 0.18 eV off on average (13% of the gap). That passed our check. Against 9 measured levels in insulators, which are less surely assigned, HSE06 gave a value for 7, and was 0.54 eV off on average (8% of the insulator's calculated gap), mostly too low. That missed our marks, but beat predicting no change between like cases. Against 36 measured valence offsets at insulators, HSE06 was 0.73 eV off on average (36% of their size), mostly too low. That missed our marks, but beat predicting no change between like cases. HSE06's isotropic hyperfine couplings were a median of 22% from 9 measured ones. That missed our marks, but beat predicting no change between like cases."], "members": [{"member": "2 F", "note": "Bare: In HSE06's charge +1 a neighbouring O has moved into the vacant site and left its own, which makes another defect. So a level between such a charge and another joins two different defects. ", "HSE06": 0.02, "HISS": 0.09, "TASK": -0.2}, {"member": "2 H", "note": "In HSE06 these two charges are never the lowest together. In HSE06's charge +3 the passivant has left the vacancy's neighbours, and bonds only to N158 and N128. The stack's own O235 lies within 1.2 Å of the vacant site, so that charge's energies and levels aren't those of an open vacancy. In HSE06's charge +2 the passivant has left the vacancy's neighbours, and bonds only to N158 and N128. The stack's own O235 lies within 1.2 Å of the vacant site, so that charge's energies and levels aren't those of an open vacancy. In HSE06's charge +1 the passivant has left the vacancy's neighbours, and bonds only to N157 and N138. That charge's energies and levels are those of the open vacancy with the passivant beside it. Bare: In HSE06's charge +1 a neighbouring O has moved into the vacant site and left its own, which makes another defect. So a level between such a charge and another joins two different defects. With the passivant: In HSE06's charge +3 and +2 a neighbouring O has moved into the vacant site and left its own, which makes another defect. So a level between such a charge and another joins two different defects.", "HSE06": 0.05}]}, {"quantity": "the level +2/+1 with the passivant, in eV over the valence edge of Si", "methods_and_checks": ["Plane-wave PAW DFT, with waves that fade out about a cutoff of 510 eV and end at 561, the one k-point (¼, ¼, ¼) and 0.01 eV of Gaussian smearing. The meta-GGA r²SCAN and the screened hybrid HSE06 each relaxed all the atoms, at a fixed lattice. The learned potential PET-MAD proposed the forms. Each defect is in its lowest held charge, and a group such as OH is whole unless a note says otherwise. A layer's band edges are calculated apart, in the same functional on a k-mesh, and lined up by the potential at its inner atoms. They are the bulk material's, and lack a thin layer's confinement, though a monolayer's are those of the lone sheet. A crystal's have r²SCAN's shift from spin–orbit coupling, which nothing else has, and a glass's lie in the tails of its bands. Against 10 measured activation energies of H₂'s reaction with dangling bonds and of the H's loss, with zero-point terms, HSE06 was 0.35 eV off on average (16% of their size). That missed our marks, but beat predicting no change between like cases. The others' mean misses were: HISS 0.36 eV (17%), r²SCAN 0.39 eV (18%). At the Si and Ge of a channel, its barriers counted from H₂ in the gas were on average 0.33 eV too low (21%), and its energies to free an H atom 0.48 eV too high (18%). Some of the measured barriers count from H₂ dissolved in the oxide, which could move that first error by 0.1 eV (6%) either way. Those are all in Si, SiGe, SiC or SiO₂, and no other material's, passivant's or step's energy was checked. r²SCAN's anharmonic X–H stretches were on average 2.6% from 12 measured ones, some of them on free surfaces. That failed our check, as it did no better between like cases than predicting no change. Against 10 measured levels of dangling bonds at Si and SiC under SiO₂, HSE06 was 0.58 eV off on average (28% of the gap). That failed our check, as it did no better between like cases than predicting no change. On Si its +1/0 levels were on average 0.31 eV too low (28%), and its 0/−1 levels 0.13 eV too high (12%). Against 46 measured levels of main-group defects in bulk crystals, placed in the middle of such stacks' channels, HSE06 gave a value for 43, and was 0.13 eV off on average (7% of the gap). That missed our marks, but beat predicting no change between like cases. Against 24 measured levels of transition metals placed likewise, HSE06 was 0.18 eV off on average (13% of the gap). That passed our check. Against 9 measured levels in insulators, which are less surely assigned, HSE06 gave a value for 7, and was 0.54 eV off on average (8% of the insulator's calculated gap), mostly too low. That missed our marks, but beat predicting no change between like cases. Against 36 measured valence offsets at insulators, HSE06 was 0.73 eV off on average (36% of their size), mostly too low. That missed our marks, but beat predicting no change between like cases. HSE06's isotropic hyperfine couplings were a median of 22% from 9 measured ones. That missed our marks, but beat predicting no change between like cases."], "members": [{"member": "2 F", "note": "Bare: In HSE06's charge +1 a neighbouring O has moved into the vacant site and left its own, which makes another defect. So a level between such a charge and another joins two different defects. ", "HSE06": 0.16, "TASK": -0.09, "r²SCAN": 0.04}, {"member": "2 H", "note": "In HSE06 these two charges are never the lowest together. In HSE06's charge +3 the passivant has left the vacancy's neighbours, and bonds only to N158 and N128. The stack's own O235 lies within 1.2 Å of the vacant site, so that charge's energies and levels aren't those of an open vacancy. In HSE06's charge +2 the passivant has left the vacancy's neighbours, and bonds only to N158 and N128. The stack's own O235 lies within 1.2 Å of the vacant site, so that charge's energies and levels aren't those of an open vacancy. In HSE06's charge +1 the passivant has left the vacancy's neighbours, and bonds only to N157 and N138. That charge's energies and levels are those of the open vacancy with the passivant beside it. Bare: In HSE06's charge +1 a neighbouring O has moved into the vacant site and left its own, which makes another defect. So a level between such a charge and another joins two different defects. With the passivant: In HSE06's charge +3 and +2 a neighbouring O has moved into the vacant site and left its own, which makes another defect. So a level between such a charge and another joins two different defects."}, {"member": "Cl", "note": "Bare: In HSE06's charge +1 a neighbouring O has moved into the vacant site and left its own, which makes another defect. So a level between such a charge and another joins two different defects. With the passivant: In charge +1 the atoms ended in different forms in HSE06 and r²SCAN, so part of their difference is one of structure.", "HSE06": 0.26, "HISS": 0.43, "TASK": 0.03, "r²SCAN": 0.0}, {"member": "F", "note": "In HSE06 these two charges are never the lowest together. Bare: In HSE06's charge +1 a neighbouring O has moved into the vacant site and left its own, which makes another defect. So a level between such a charge and another joins two different defects.", "HSE06": 0.1, "TASK": -0.11, "r²SCAN": -0.14}, {"member": "H", "note": "In HSE06 these two charges are never the lowest together. In HSE06's charge +2 the passivant has left the vacancy's neighbours, and bonds only to N158. The stack's own O235 lies within 1.2 Å of the vacant site, so that charge's energies and levels aren't those of an open vacancy. In HSE06's charge 0 the passivated vacancy has moved or spread, by the test that the bare one has. Such a charge's energies and levels include that rearrangement. Bare: In HSE06's charge +1 a neighbouring O has moved into the vacant site and left its own, which makes another defect. So a level between such a charge and another joins two different defects. With the passivant: In HSE06 these atoms have left their sites in the clean stack, by up to 2.5 Å: in charge +2, O235; in charge 0, H245. The energies and levels of such a charge include that rearrangement."}]}, {"quantity": "the level +1/0 with the passivant, in eV over the valence edge of Si", "methods_and_checks": ["Plane-wave PAW DFT, with waves that fade out about a cutoff of 510 eV and end at 561, the one k-point (¼, ¼, ¼) and 0.01 eV of Gaussian smearing. The meta-GGA r²SCAN and the screened hybrid HSE06 each relaxed all the atoms, at a fixed lattice. The learned potential PET-MAD proposed the forms. Each defect is in its lowest held charge, and a group such as OH is whole unless a note says otherwise. A layer's band edges are calculated apart, in the same functional on a k-mesh, and lined up by the potential at its inner atoms. They are the bulk material's, and lack a thin layer's confinement, though a monolayer's are those of the lone sheet. A crystal's have r²SCAN's shift from spin–orbit coupling, which nothing else has, and a glass's lie in the tails of its bands. Against 10 measured activation energies of H₂'s reaction with dangling bonds and of the H's loss, with zero-point terms, HSE06 was 0.35 eV off on average (16% of their size). That missed our marks, but beat predicting no change between like cases. The others' mean misses were: HISS 0.36 eV (17%), r²SCAN 0.39 eV (18%). At the Si and Ge of a channel, its barriers counted from H₂ in the gas were on average 0.33 eV too low (21%), and its energies to free an H atom 0.48 eV too high (18%). Some of the measured barriers count from H₂ dissolved in the oxide, which could move that first error by 0.1 eV (6%) either way. Those are all in Si, SiGe, SiC or SiO₂, and no other material's, passivant's or step's energy was checked. r²SCAN's anharmonic X–H stretches were on average 2.6% from 12 measured ones, some of them on free surfaces. That failed our check, as it did no better between like cases than predicting no change. Against 10 measured levels of dangling bonds at Si and SiC under SiO₂, HSE06 was 0.58 eV off on average (28% of the gap). That failed our check, as it did no better between like cases than predicting no change. On Si its +1/0 levels were on average 0.31 eV too low (28%), and its 0/−1 levels 0.13 eV too high (12%). Against 46 measured levels of main-group defects in bulk crystals, placed in the middle of such stacks' channels, HSE06 gave a value for 43, and was 0.13 eV off on average (7% of the gap). That missed our marks, but beat predicting no change between like cases. Against 24 measured levels of transition metals placed likewise, HSE06 was 0.18 eV off on average (13% of the gap). That passed our check. Against 9 measured levels in insulators, which are less surely assigned, HSE06 gave a value for 7, and was 0.54 eV off on average (8% of the insulator's calculated gap), mostly too low. That missed our marks, but beat predicting no change between like cases. Against 36 measured valence offsets at insulators, HSE06 was 0.73 eV off on average (36% of their size), mostly too low. That missed our marks, but beat predicting no change between like cases. HSE06's isotropic hyperfine couplings were a median of 22% from 9 measured ones. That missed our marks, but beat predicting no change between like cases."], "members": [{"member": "2 F", "note": "Bare: In HSE06's charge +1 a neighbouring O has moved into the vacant site and left its own, which makes another defect. So a level between such a charge and another joins two different defects. ", "HSE06": 1.07, "HISS": 1.32, "TASK": 0.93, "r²SCAN": 0.76}, {"member": "2 H", "note": "In HSE06's charge +3 the passivant has left the vacancy's neighbours, and bonds only to N158 and N128. The stack's own O235 lies within 1.2 Å of the vacant site, so that charge's energies and levels aren't those of an open vacancy. In HSE06's charge +2 the passivant has left the vacancy's neighbours, and bonds only to N158 and N128. The stack's own O235 lies within 1.2 Å of the vacant site, so that charge's energies and levels aren't those of an open vacancy. In HSE06's charge +1 the passivant has left the vacancy's neighbours, and bonds only to N157 and N138. That charge's energies and levels are those of the open vacancy with the passivant beside it. Bare: In HSE06's charge +1 a neighbouring O has moved into the vacant site and left its own, which makes another defect. So a level between such a charge and another joins two different defects. With the passivant: In HSE06's charge +3 and +2 a neighbouring O has moved into the vacant site and left its own, which makes another defect. So a level between such a charge and another joins two different defects.", "HSE06": 0.9, "HISS": 0.9, "TASK": 0.38, "r²SCAN": 0.46}, {"member": "Cl", "note": "Bare: In HSE06's charge +1 a neighbouring O has moved into the vacant site and left its own, which makes another defect. So a level between such a charge and another joins two different defects. With the passivant: In charge +1 the atoms ended in different forms in HSE06 and r²SCAN, so part of their difference is one of structure.", "HSE06": 0.71, "HISS": 1.0, "r²SCAN": 0.47}, {"member": "F", "note": "In HSE06 these two charges are never the lowest together. Bare: In HSE06's charge +1 a neighbouring O has moved into the vacant site and left its own, which makes another defect. So a level between such a charge and another joins two different defects.", "HSE06": 0.0}, {"member": "H", "note": "In HSE06 these two charges are never the lowest together. In HSE06's charge +2 the passivant has left the vacancy's neighbours, and bonds only to N158. The stack's own O235 lies within 1.2 Å of the vacant site, so that charge's energies and levels aren't those of an open vacancy. In HSE06's charge 0 the passivated vacancy has moved or spread, by the test that the bare one has. Such a charge's energies and levels include that rearrangement. Bare: In HSE06's charge +1 a neighbouring O has moved into the vacant site and left its own, which makes another defect. So a level between such a charge and another joins two different defects. With the passivant: In HSE06 these atoms have left their sites in the clean stack, by up to 2.5 Å: in charge +2, O235; in charge 0, H245. The energies and levels of such a charge include that rearrangement.", "HSE06": -0.53, "HISS": -0.29, "TASK": -0.8, "r²SCAN": -0.78}, {"member": "O", "note": "Bare: In HSE06's charge +1 a neighbouring O has moved into the vacant site and left its own, which makes another defect. So a level between such a charge and another joins two different defects. With the passivant: In HSE06 these atoms have left their sites in the clean stack, by up to 1.6 Å: in charge −1, Si112 and N128. The energies and levels of such a charge include that rearrangement.", "HSE06": 0.72, "HISS": 0.88, "TASK": 0.55}]}, {"quantity": "the level 0/−1 with the passivant, in eV over the valence edge of Si", "methods_and_checks": ["Plane-wave PAW DFT, with waves that fade out about a cutoff of 510 eV and end at 561, the one k-point (¼, ¼, ¼) and 0.01 eV of Gaussian smearing. The meta-GGA r²SCAN and the screened hybrid HSE06 each relaxed all the atoms, at a fixed lattice. The learned potential PET-MAD proposed the forms. Each defect is in its lowest held charge, and a group such as OH is whole unless a note says otherwise. A layer's band edges are calculated apart, in the same functional on a k-mesh, and lined up by the potential at its inner atoms. They are the bulk material's, and lack a thin layer's confinement, though a monolayer's are those of the lone sheet. A crystal's have r²SCAN's shift from spin–orbit coupling, which nothing else has, and a glass's lie in the tails of its bands. Against 10 measured activation energies of H₂'s reaction with dangling bonds and of the H's loss, with zero-point terms, HSE06 was 0.35 eV off on average (16% of their size). That missed our marks, but beat predicting no change between like cases. The others' mean misses were: HISS 0.36 eV (17%), r²SCAN 0.39 eV (18%). At the Si and Ge of a channel, its barriers counted from H₂ in the gas were on average 0.33 eV too low (21%), and its energies to free an H atom 0.48 eV too high (18%). Some of the measured barriers count from H₂ dissolved in the oxide, which could move that first error by 0.1 eV (6%) either way. Those are all in Si, SiGe, SiC or SiO₂, and no other material's, passivant's or step's energy was checked. r²SCAN's anharmonic X–H stretches were on average 2.6% from 12 measured ones, some of them on free surfaces. That failed our check, as it did no better between like cases than predicting no change. Against 10 measured levels of dangling bonds at Si and SiC under SiO₂, HSE06 was 0.58 eV off on average (28% of the gap). That failed our check, as it did no better between like cases than predicting no change. On Si its +1/0 levels were on average 0.31 eV too low (28%), and its 0/−1 levels 0.13 eV too high (12%). Against 46 measured levels of main-group defects in bulk crystals, placed in the middle of such stacks' channels, HSE06 gave a value for 43, and was 0.13 eV off on average (7% of the gap). That missed our marks, but beat predicting no change between like cases. Against 24 measured levels of transition metals placed likewise, HSE06 was 0.18 eV off on average (13% of the gap). That passed our check. Against 9 measured levels in insulators, which are less surely assigned, HSE06 gave a value for 7, and was 0.54 eV off on average (8% of the insulator's calculated gap), mostly too low. That missed our marks, but beat predicting no change between like cases. Against 36 measured valence offsets at insulators, HSE06 was 0.73 eV off on average (36% of their size), mostly too low. That missed our marks, but beat predicting no change between like cases. HSE06's isotropic hyperfine couplings were a median of 22% from 9 measured ones. That missed our marks, but beat predicting no change between like cases."], "members": [{"member": "2 F", "note": "Bare: In HSE06's charge +1 a neighbouring O has moved into the vacant site and left its own, which makes another defect. So a level between such a charge and another joins two different defects. "}, {"member": "2 H", "note": "In HSE06's charge +3 the passivant has left the vacancy's neighbours, and bonds only to N158 and N128. The stack's own O235 lies within 1.2 Å of the vacant site, so that charge's energies and levels aren't those of an open vacancy. In HSE06's charge +2 the passivant has left the vacancy's neighbours, and bonds only to N158 and N128. The stack's own O235 lies within 1.2 Å of the vacant site, so that charge's energies and levels aren't those of an open vacancy. In HSE06's charge +1 the passivant has left the vacancy's neighbours, and bonds only to N157 and N138. That charge's energies and levels are those of the open vacancy with the passivant beside it. Bare: In HSE06's charge +1 a neighbouring O has moved into the vacant site and left its own, which makes another defect. So a level between such a charge and another joins two different defects. With the passivant: In HSE06's charge +3 and +2 a neighbouring O has moved into the vacant site and left its own, which makes another defect. So a level between such a charge and another joins two different defects.", "HSE06": 0.99, "HISS": 1.36, "TASK": 0.73}, {"member": "F", "note": "In HSE06 these two charges are never the lowest together. Bare: In HSE06's charge +1 a neighbouring O has moved into the vacant site and left its own, which makes another defect. So a level between such a charge and another joins two different defects.", "HSE06": 1.85, "HISS": 2.2, "TASK": 1.48, "r²SCAN": 1.46}, {"member": "O", "note": "Bare: In HSE06's charge +1 a neighbouring O has moved into the vacant site and left its own, which makes another defect. So a level between such a charge and another joins two different defects. With the passivant: In HSE06 these atoms have left their sites in the clean stack, by up to 1.6 Å: in charge −1, Si112 and N128. The energies and levels of such a charge include that rearrangement.", "HSE06": 1.13, "HISS": 1.52}]}, {"quantity": "the level +2/0 with the passivant, in eV over the valence edge of Si", "methods_and_checks": ["Plane-wave PAW DFT, with waves that fade out about a cutoff of 510 eV and end at 561, the one k-point (¼, ¼, ¼) and 0.01 eV of Gaussian smearing. The meta-GGA r²SCAN and the screened hybrid HSE06 each relaxed all the atoms, at a fixed lattice. The learned potential PET-MAD proposed the forms. Each defect is in its lowest held charge, and a group such as OH is whole unless a note says otherwise. A layer's band edges are calculated apart, in the same functional on a k-mesh, and lined up by the potential at its inner atoms. They are the bulk material's, and lack a thin layer's confinement, though a monolayer's are those of the lone sheet. A crystal's have r²SCAN's shift from spin–orbit coupling, which nothing else has, and a glass's lie in the tails of its bands. Against 10 measured activation energies of H₂'s reaction with dangling bonds and of the H's loss, with zero-point terms, HSE06 was 0.35 eV off on average (16% of their size). That missed our marks, but beat predicting no change between like cases. The others' mean misses were: HISS 0.36 eV (17%), r²SCAN 0.39 eV (18%). At the Si and Ge of a channel, its barriers counted from H₂ in the gas were on average 0.33 eV too low (21%), and its energies to free an H atom 0.48 eV too high (18%). Some of the measured barriers count from H₂ dissolved in the oxide, which could move that first error by 0.1 eV (6%) either way. Those are all in Si, SiGe, SiC or SiO₂, and no other material's, passivant's or step's energy was checked. r²SCAN's anharmonic X–H stretches were on average 2.6% from 12 measured ones, some of them on free surfaces. That failed our check, as it did no better between like cases than predicting no change. Against 10 measured levels of dangling bonds at Si and SiC under SiO₂, HSE06 was 0.58 eV off on average (28% of the gap). That failed our check, as it did no better between like cases than predicting no change. On Si its +1/0 levels were on average 0.31 eV too low (28%), and its 0/−1 levels 0.13 eV too high (12%). Against 46 measured levels of main-group defects in bulk crystals, placed in the middle of such stacks' channels, HSE06 gave a value for 43, and was 0.13 eV off on average (7% of the gap). That missed our marks, but beat predicting no change between like cases. Against 24 measured levels of transition metals placed likewise, HSE06 was 0.18 eV off on average (13% of the gap). That passed our check. Against 9 measured levels in insulators, which are less surely assigned, HSE06 gave a value for 7, and was 0.54 eV off on average (8% of the insulator's calculated gap), mostly too low. That missed our marks, but beat predicting no change between like cases. Against 36 measured valence offsets at insulators, HSE06 was 0.73 eV off on average (36% of their size), mostly too low. That missed our marks, but beat predicting no change between like cases. HSE06's isotropic hyperfine couplings were a median of 22% from 9 measured ones. That missed our marks, but beat predicting no change between like cases."], "members": [{"member": "F", "note": "Bare: In HSE06's charge +1 a neighbouring O has moved into the vacant site and left its own, which makes another defect. So a level between such a charge and another joins two different defects.", "HSE06": 0.05, "HISS": 0.21, "TASK": -0.14, "r²SCAN": -0.14}, {"member": "H", "note": "In HSE06's charge +2 the passivant has left the vacancy's neighbours, and bonds only to N158. The stack's own O235 lies within 1.2 Å of the vacant site, so that charge's energies and levels aren't those of an open vacancy. In HSE06's charge 0 the passivated vacancy has moved or spread, by the test that the bare one has. Such a charge's energies and levels include that rearrangement. Bare: In HSE06's charge +1 a neighbouring O has moved into the vacant site and left its own, which makes another defect. So a level between such a charge and another joins two different defects. With the passivant: In HSE06 these atoms have left their sites in the clean stack, by up to 2.5 Å: in charge +2, O235; in charge 0, H245. The energies and levels of such a charge include that rearrangement.", "HISS": -0.05, "TASK": -0.63, "r²SCAN": -0.5}]}]}